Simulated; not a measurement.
{"formula": "ZrCoGa", "space_group": "P-62m", "property": "dilute substitutional solute", "of": {"solute": "Sn"}, "method": {"name": "r²SCAN supercell, relaxed in a fixed cell and corrected for its strain", "program": "dft", "known_error": "In pure non-magnetic metals, plain r²SCAN missed 22 measured heats of solution by 0.13 eV on average and up to 0.5, 32 changes of volume by 0.6 Å³ and up to 3.8, with transition metals' the worst, and 18 bindings with a vacancy by 0.07 eV and up to 0.2, and all three heats at saturation were 0.3 to 0.7 eV too high; no compound was checked; no magnet was checked in this functional."}, "notes": ["One atom of Sn took the place of one of Ga or Co or Zr in a ferrimagnetic supercell of 54 atoms that repeats every 9.6 Å, and the atoms were relaxed in the fixed cell. Each of five unlike sites was calculated.", "An element's sites are numbered in the order in which the structure lists them.", "The remaining notes are on the crystal's structure and ground state.", "r²SCAN puts the magnetic metals Cr, Fe and Co too low in energy beside many of their compounds, so one that has been made can seem unstable, most of all where that element is among its competing phases.", "r²SCAN can give a metal moments that are too large, or that the real one lacks, and can choose the wrong order."], "caution": "The crystal's structure or ground state is in some doubt; see the notes after the results.", "structure": {"cell": {"a": 7.006, "c": 3.277}, "sites": [["Zr", "3f", 0.3998, 0, 0], ["Co", "1a", 0, 0, 0], ["Co", "2d", "1/3", "2/3", 0.5], ["Ga", "3g", 0.7348, 0, 0.5]], "relaxed_in": "r²SCAN", "starting_structure": "a calculated one from the Materials Project"}, "values": {"replaces": "Ga", "heat_of_solution_from_its_element_eV": -0.66, "chemical_potential_of_the_replaced_atom_for_that_heat_from_its_element_eV": -0.96, "heat_of_solution_at_saturation_eV": 0.25, "change_of_volume_Å3_per_solute_atom": 6.9}, "ground_state": {"method": "r²SCAN", "program": "dft", "energy_above_hull_meV_per_atom": 5, "magnetic_order": "ferrimagnetic", "kind_of_order_is_decided_in_this_method": false}, "notes_on_the_results": {"notes": ["Its heat of solution on Ga is −0.66 eV, counted from grey Sn (space group Fd-3m), so dissolving it gives off heat. That is for the growth of the host that favours the solute most, with a chemical potential, counted from the element at 0 K, of −0.96 eV for Ga, in equilibrium with solid ZrGa from the Materials Project, solid Co₂ZrGa from the Materials Project and solid ZrCo from the Materials Project. The heat would be 0.35 eV on Co2, 0.38 eV on Co2, 0.93 eV on Zr and 0.99 eV on Co1, in the growth that favours each. So those differences needn't be site preferences. The Sn prefers the site of Ga to that of Co2 by 1.01 eV where the host is grown poorest in Ga, and the site of Ga to that of Co2 by 0.63 eV where it is poorest in Co or Zr. At saturation the heat on Ga is 0.25 eV, with chemical potentials, counted from the elements at 0 K, of −0.53 eV for Sn and −0.58 eV for Ga, in equilibrium with solid ZrGa from the Materials Project, solid Co₂ZrGa from the Materials Project, solid Zr₃Co₂Ga₄ (structure by analogy) and solid Zr₅GaSn₃ from the Materials Project. That heat depends on how stable solid Zr₃Co₂Ga₄ really is, for which only a predicted structure was used. The higher the heat at saturation, the less dissolves. r²SCAN puts grey tin about 0.1 eV too low beside the metal, which raises a heat that is counted from it.", "With the Sn on Ga, relaxing moves the nearest atoms: 4 Co by 0.06 Å outwards on average; 6 Zr by 0.06 Å outwards on average. The Sn ends 0.02 Å off the site, and as nearest neighbours has 4 Co at 2.54 to 2.65 Å and 6 Zr at 2.95 to 3.02 Å. By the cell's stress and the host's bulk modulus, each atom of Sn would swell the crystal by 6.9 Å³, or 44% of a mean atom's volume. For the fixed cell's strain, 0.02 eV has been taken off its energy there. The Sn has next to no moment. It leaves the crystal's net moment as it is.", "On Co2 the Sn would change the volume by +15.6 Å³, and has 3 Ga at 2.76 Å, 6 Zr at 2.87 Å and 2 Co at 3.24 Å. On Co2 it would change the volume by +15.5 Å³, and has 3 Ga at 2.76 Å, 6 Zr at 2.87 Å and 2 Co at 3.22 to 3.26 Å. On Zr it would change the volume by +0.9 Å³, and has 5 Co at 2.68 to 2.71 Å and 6 Ga at 2.93 to 2.99 Å. On Co1 it would change the volume by +17.4 Å³, and has 6 Ga at 2.66 to 2.73 Å, 3 Zr at 2.93 Å and 1 Co at 3.15 Å.", "No site between the atoms was calculated. Each cell was relaxed again after the Sn had been pushed 0.3 Å off its place, so that no symmetry could hold it. That gained no more than 0.02 eV. A lower form may still have been missed. Zero-point motion and the entropy of vibrations are left out.", "The remaining notes are on the crystal's structure and ground state.", "The magnetic order is undecided, since most of the net moment is that of Co spins, alone or in chains or layers, on which the other spins' couplings largely cancel, and no order was obtained that differs only in that these alternate."]}, "run_times": {"this_property": ["Choice of a supercell: 2 s on 16 vCPUs (AMD EPYC).", "r²SCAN single point, 8 runs (spin-polarised): from 77 s (9 atoms, 1,050 k-points) to 11 min (54 atoms, 175 k-points) on 16 vCPUs (AMD EPYC), summing to 38 min.", "r²SCAN relaxation in a fixed cell, 15 runs (54 atoms, 3×3×3 k-mesh, spin-polarised): from 87 s to 3.7 min (both of those: 5 steps) on 16 vCPUs (AMD EPYC), summing to 42 min.", "Together these used 21 vCPU-hours.", "Its runs, timed or not, include those on the perfect crystal, but not any shared ones behind its elements' energies and its competing phases."]}}